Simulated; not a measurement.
{"series": "Capture at the (0/-1) level of Ge_C in diamond, alone and with a neighbouring defect", "what_changes": "the neighbour", "about": "These values are gathered from the members' own records, and the series may have further members that aren't given here. A pair of members is compared in the methods that have both. The methods disagree on it if two put it in opposite orders, each by more than any stated margin, and it's otherwise too close to tell if one is within that margin. Signs are counted likewise. A percentage is null where the mean size is within the margin. Agreement between methods doesn't show that they're right.", "quantities": [{"quantity": "the level above the valence band, in eV", "methods_and_checks": ["DFT, in supercells of 120 to 224 sites, with the screened hybrid HSE06, r²SCAN with 1/ε∞ of exact exchange (DD-r²SCAN), the middle-range hybrid HISS and plain r²SCAN. Each has its own band edges and its own curves, along the line between the two charges' minima. A small v is a vacancy. HSE06's levels passed their lab check, missing 55 measured ones, mostly in Si, Ge and GaN, by 0.13 eV on average (10% of the gap), while HISS's and r²SCAN's failed it. HSE06's differences within a host missed by 0.14 eV, nearly their own mean size, its only three in oxides were about 0.4 eV too shallow, and no gate oxide or silicon nitride was checked."], "members": [{"member": "Ge_C–v_C", "HSE06": 1.93, "HISS": 2.23, "r²SCAN": 1.52}, {"member": "Be_C–Ge_C", "HSE06": 3.63, "DD-r²SCAN": 3.69, "HISS": 3.93, "r²SCAN": 3.07}, {"member": "B_C–Ge_C", "note": "Its own record has further notes.", "HSE06": 1.57, "DD-r²SCAN": 1.7, "HISS": 1.85, "r²SCAN": 1.15}, {"member": "Ge_C–C_i", "note": "Its own record has further notes.", "HSE06": 3.06, "DD-r²SCAN": 3.28, "HISS": 3.54, "r²SCAN": 2.6}, {"member": "Ge_C–N_C", "HSE06": 4.34, "DD-r²SCAN": 4.56, "HISS": 4.84, "r²SCAN": 3.83}, {"member": "Ge_C–O_C", "note": "-1 is never the stable charge if another defect of the same atoms counts at -2. Its own record has further notes.", "HSE06": 3.67, "DD-r²SCAN": 3.63, "HISS": 4.07, "r²SCAN": 2.96}, {"member": "Ge_C–Mg_C", "note": "Its own record has further notes. In Ge_C–Mg_C(0), Mg has left its site. In Ge_C–Mg_C(-1), Mg has left its site.", "HSE06": 4.54, "DD-r²SCAN": 4.56, "HISS": 4.93, "r²SCAN": 3.89}, {"member": "Al_C–Ge_C", "note": "Its own record has further notes.", "HSE06": 3.09, "DD-r²SCAN": 3.25, "HISS": 3.39, "r²SCAN": 2.65}, {"member": "Ge_C–S_C", "note": "Its own record has further notes.", "HSE06": 5.02, "DD-r²SCAN": 5.1, "HISS": 5.56, "r²SCAN": 4.32}]}, {"quantity": "the mean of the two charges' relaxation energies, in eV", "methods_and_checks": ["DFT, in supercells of 120 to 224 sites, with the screened hybrid HSE06, r²SCAN with 1/ε∞ of exact exchange (DD-r²SCAN), the middle-range hybrid HISS and plain r²SCAN. Each has its own band edges and its own curves, along the line between the two charges' minima. A small v is a vacancy. These missed their lab check: 20 in HSE06, mostly in GaN, were too large by 0.17 eV on average (53% of their mean), as an offset and not a factor, though changes within a host were good to 28%."], "members": [{"member": "Ge_C–v_C", "HSE06": 0.06, "DD-r²SCAN": 0.06, "HISS": 0.15, "r²SCAN": 0.04}, {"member": "Be_C–Ge_C", "HSE06": 0.83, "DD-r²SCAN": 0.87, "HISS": 0.92, "r²SCAN": 0.77}, {"member": "B_C–Ge_C", "note": "Its own record has further notes.", "HSE06": 0.35, "DD-r²SCAN": 0.36, "HISS": 0.39, "r²SCAN": 0.31}, {"member": "Ge_C–C_i", "note": "Its own record has further notes.", "HSE06": 0.48, "DD-r²SCAN": 0.53, "HISS": 0.58, "r²SCAN": 0.46}, {"member": "Ge_C–N_C", "HSE06": 0.6, "DD-r²SCAN": 0.6, "HISS": 0.64, "r²SCAN": 0.51}, {"member": "Ge_C–O_C", "note": "-1 is never the stable charge if another defect of the same atoms counts at -2. Its own record has further notes.", "HSE06": 1.45, "DD-r²SCAN": 1.51, "HISS": 1.75, "r²SCAN": 1.25}, {"member": "Ge_C–Mg_C", "note": "Its own record has further notes. In Ge_C–Mg_C(0), Mg has left its site. In Ge_C–Mg_C(-1), Mg has left its site.", "HSE06": 1.04, "DD-r²SCAN": 1.08, "HISS": 1.17, "r²SCAN": 0.95}, {"member": "Al_C–Ge_C", "note": "Its own record has further notes.", "HSE06": 0.59, "DD-r²SCAN": 0.62, "HISS": 0.62, "r²SCAN": 0.57}, {"member": "Ge_C–S_C", "note": "Its own record has further notes. r²SCAN's rests on an extended curve.", "HSE06": 0.62, "DD-r²SCAN": 0.67, "HISS": 0.79, "r²SCAN": 0.52}], "agreement": {"margin": 0.03, "all methods": {"on_each_member's_sign": {"agree": 9, "disagree": 0}, "on_each_pair's_order": {"agree": 33, "disagree": 1, "too_close_to_tell": 2}}, "DD-r²SCAN against HSE06": {"on_each_member's_sign": {"agree": 9, "disagree": 0}, "on_each_pair's_order": {"agree": 33, "disagree": 0, "too_close_to_tell": 3}, "mean_difference": 0.0311, "mean_absolute_difference_as_percent_of_the_mean_size": 4.7, "mean_absolute_difference_in_changes_between_members_as_percent_of_their_mean_size": 5.7}, "HISS against HSE06": {"on_each_member's_sign": {"agree": 9, "disagree": 0}, "on_each_pair's_order": {"agree": 33, "disagree": 0, "too_close_to_tell": 3}, "mean_absolute_difference_as_percent_of_the_mean_size": 16.4, "mean_absolute_difference_in_changes_between_members_as_percent_of_their_mean_size": 19.9}, "r²SCAN against HSE06": {"on_each_member's_sign": {"agree": 9, "disagree": 0}, "on_each_pair's_order": {"agree": 33, "disagree": 0, "too_close_to_tell": 3}, "mean_difference": -0.0711, "mean_absolute_difference_as_percent_of_the_mean_size": 10.6, "mean_absolute_difference_in_changes_between_members_as_percent_of_their_mean_size": 13.8}}}, {"quantity": "the classical barrier to capturing an electron, in eV, where the level is in the gap and the curves give one under 2.5", "methods_and_checks": ["DFT, in supercells of 120 to 224 sites, with the screened hybrid HSE06, r²SCAN with 1/ε∞ of exact exchange (DD-r²SCAN), the middle-range hybrid HISS and plain r²SCAN. Each has its own band edges and its own curves, along the line between the two charges' minima. A small v is a vacancy. These missed their lab check: half of 16 in HSE06 were 0.12 to 2.3 eV where the measured activation energy is under 0.09, so a high one doesn't show that the real capture is slow."], "members": [{"member": "Ge_C–v_C", "note": "HSE06's is over 2.5."}, {"member": "Be_C–Ge_C", "note": "HSE06's, DD-r²SCAN's and HISS's rest on an extended curve.", "r²SCAN": 0.09}, {"member": "B_C–Ge_C", "note": "Its own record has further notes. HSE06's is over 2.5."}, {"member": "Ge_C–C_i", "note": "Its own record has further notes. HSE06's is not found, as the level stops moving."}, {"member": "Ge_C–N_C", "r²SCAN": 0.02}, {"member": "Ge_C–O_C", "note": "-1 is never the stable charge if another defect of the same atoms counts at -2. Its own record has further notes. r²SCAN's rests on an extended curve. In DD-r²SCAN and HISS the carrier moves to other atoms on the way to the conduction band, and the curves follow it.", "HSE06": 0.0, "HISS": 0.0, "r²SCAN": 0.02}, {"member": "Ge_C–Mg_C", "note": "Its own record has further notes. In Ge_C–Mg_C(0), Mg has left its site. In Ge_C–Mg_C(-1), Mg has left its site. HSE06's, DD-r²SCAN's, HISS's and r²SCAN's rest on an extended curve."}, {"member": "Al_C–Ge_C", "note": "Its own record has further notes."}, {"member": "Ge_C–S_C", "note": "Its own record has further notes.", "HSE06": 0.04, "DD-r²SCAN": 0.0, "HISS": 0.02}]}]}